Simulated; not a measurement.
{"material": "amorphous Zr₅₂Hf₂₆Y₂₂ oxide", "family": "amorphous high-κ oxides", "design": {"base": "Zr", "second": "Y", "second_percent": 22, "third": "Hf", "third_percent": 26, "fourth": null, "fourth_percent": 0, "nitrogen": 0}, "nominal_atomic_percent": {"Hf": 9.0, "O": 65.4, "Y": 7.61, "Zr": 17.99}, "method": "One cell of this glass, which learned potentials quenched from the melt and DFT then relaxed. One cell's values scatter about the glass's. Springs kept the hot anions from pairing. So fast a quench leaves more disorder than a real glass has, and the composition may really crystallise or unmix. VASP then calculated the cells in r²SCAN+rVV10 at one k-point, without spin. A cell counts as relaxed if no force is over 0.15 eV/Å. A learned potential proposes how the ions follow a strain or a field, and directions in which it slides are pinned. That can leave one cell's modulus a fifth too high. The moduli are Voigt's averages, an upper bound. Neighbours are counted within 1.32 times the cation's usual distance to its three nearest anions, and their means are over the cations. The mean bond length averages each kind of bond's median. The formation energy is from the elements' crystals and molecules, whose runs had their own cutoff and k-meshes, with no correction. The electrons' responses are plain r²SCAN's. The spectrum is of independent electrons on a finer mesh, with the empty bands raised by HSE06's shift. Tauc's line is fitted where α is 30,000 to 200,000 per cm, and no gap is given where it ends well below the cells' lowest transitions. The index is at 633 nm, from ε∞ in a finite field, with that spectrum's dispersion.", "check_against_measurements": {"summary": "Against measurements on dense films and bulk glasses of oxides and oxynitrides, this method's mean error, and its root-mean-square error in a change, were: density 1% low and 5% (45 cases); Young's modulus 18% low and 21% (29 cases); index 1% high and 3% (34 cases); dielectric constant κ 3% low and 37% (76 cases); Tauc gap 13% low and 23% (31 cases, and 1 with no value). Over amorphous materials of all sorts, they were 1% high and 2% for 50 bond lengths, and 1% high and 13% for 53 coordination numbers. No formation energy or thermal conductivity was compared.", "properties": {"density": {"bar": "met", "least_change_taken_as_resolved": "12%"}, "Young's modulus": {"bar": "missed, with an error in a change of 21% (23% among films), against a bar of 11% and 64% for predicting no change", "least_change_taken_as_resolved": "26%"}, "refractive index": {"bar": "missed, with an error in a change of 4.1% among films, against a bar of 3.5% and 19% for predicting no change", "least_change_taken_as_resolved": "7%"}, "dielectric constant κ": {"bar": "missed, with an error in a change of 37% (45% among films), against a bar of 15% and 90% for predicting no change", "least_change_taken_as_resolved": "57%"}, "Tauc gap": {"bar": "missed, with an error in a change of 23%, against a bar of 9% and 39% for predicting no change", "least_change_taken_as_resolved": "26%"}, "mean bond length": {"bar": "missed, with an error in a change of 2.7% among films, against a bar of 2% and 22% for predicting no change", "least_change_taken_as_resolved": "4%"}, "mean coordination number": {"bar": "missed, with an error in a change of 13% (15% among films), against a bar of 10% and 69% for predicting no change", "least_change_taken_as_resolved": "17%"}}}, "known_limit": "In the comparison with measurements, five of nine films with much La or Zr had a calculated κ of 1.6 to 1.8 times the measured one, though two of LaLuO₃ had a third too little. So a rise in κ that comes from adding either may not be real.", "atoms_in_the_cell": {"Hf": 9, "O": 66, "Y": 8, "Zr": 18}, "density_g_per_cm3": 6.601, "youngs_modulus_gpa": 127.779, "mean_coordination": 6.543, "mean_bond_length_angstrom": 2.166, "formation_energy_ev_per_atom": -3.736, "static_dielectric_constant": 23.529, "refractive_index": 2.14, "tauc_gap_ev": 5.117, "bulk_modulus_gpa": 136.256, "shear_modulus_gpa": 47.548, "electronic_dielectric_constant": 4.434, "hse06_gap_between_levels_at_gamma_ev": 5.022, "failures": [], "structure_from_the_learned_potential": {"cubic_cell_side_angstrom": 10.814, "positions_angstrom": {"Hf": [[10.293, 1.476, 2.638], [3.94, 0.622, 7.127], [9.634, 10.665, 5.298], [8.352, 1.165, 10.524], [0.409, 6.662, 2.153], [2.905, 6.295, 4.252], [9.068, 7.112, 8.428], [1.468, 5.518, 7.052], [6.676, 2.883, 2.146]], "O": [[2.181, 4.641, 5.162], [10.619, 6.713, 6.932], [6.155, 9.681, 3.441], [8.552, 5.984, 5.63], [0.272, 9.197, 5.763], [2.77, 2.162, 6.49], [2.627, 4.211, 0.022], [2.398, 10.14, 7.044], [2.758, 6.926, 6.168], [4.576, 3.623, 1.772], [5.933, 7.431, 5.919], [10.295, 5.8, 3.843], [4.629, 7.853, 8.992], [10.231, 0.082, 9.642], [3.172, 1.456, 1.086], [6.812, 4.729, 1.359], [0.316, 10.774, 1.38], [2.043, 5.409, 2.464], [0.264, 3.218, 3.555], [8.685, 5.243, 8.818], [8.054, 1.442, 8.364], [5.698, 2.297, 4.026], [9.281, 9.838, 7.244], [9.866, 5.514, 1.121], [0.095, 0.987, 6.702], [3.995, 8.154, 4.224], [7.563, 3.933, 3.976], [1.125, 7.788, 0.632], [0.11, 3.799, 6.243], [6.684, 2.361, 10.628], [0.926, 4.35, 8.613], [8.678, 8.753, 4.703], [4.104, 0.038, 5.057], [8.559, 2.107, 1.728], [3.306, 4.532, 7.408], [6.819, 10.478, 9.753], [7.489, 0.152, 5.708], [2.92, 2.415, 3.763], [0.744, 0.579, 4.196], [2.328, 6.674, 8.725], [5.795, 1.005, 1.857], [9.617, 8.011, 2.029], [7.397, 8.259, 8.224], [4.923, 4.324, 9.358], [10.674, 8.339, 8.971], [3.908, 6.855, 0.779], [6.74, 8.33, 1.2], [5.456, 10.035, 7.193], [9.403, 2.816, 10.02], [1.863, 9.857, 9.764], [9.157, 10.728, 3.306], [8.309, 3.38, 6.622], [5.595, 2.072, 6.772], [8.605, 10.215, 0.834], [1.278, 2.048, 9.325], [3.215, 10.1, 2.673], [3.854, 1.505, 8.974], [8.751, 7.672, 10.399], [6.459, 6.358, 10.406], [9.255, 1.953, 4.692], [7.333, 6.872, 3.104], [4.696, 5.395, 4.167], [5.949, 4.806, 6.542], [1.22, 7.65, 3.822], [0.756, 2.534, 1.19], [4.513, 9.452, 0.084]], "Y": [[0.069, 4.149, 10.598], [4.544, 6.385, 7.476], [5.055, 0.787, 10.644], [4.678, 8.545, 2.088], [7.009, 3.748, 8.473], [2.157, 9.563, 4.672], [10.098, 2.576, 7.95], [4.263, 3.585, 5.523]], "Zr": [[6.692, 5.892, 4.803], [4.207, 0.931, 3.08], [7.455, 10.392, 7.766], [2.475, 3.448, 1.993], [2.894, 3.381, 8.989], [5.511, 9.246, 5.248], [10.084, 7.414, 5.094], [1.536, 0.784, 0.028], [8.041, 9.205, 2.662], [1.206, 2.343, 5.2], [2.824, 7.978, 10.076], [9.475, 4.173, 4.804], [10.244, 9.135, 0.107], [4.92, 5.124, 0.367], [0.508, 9.998, 7.928], [7.945, 6.432, 1.144], [7.18, 2.159, 5.46], [6.268, 8.406, 10.005]]}}, "structure_relaxed_by_dft": {"cubic_cell_side_angstrom": 10.806, "positions_angstrom": {"Hf": [[10.291, 1.464, 2.641], [3.935, 0.618, 7.134], [9.613, 10.659, 5.298], [8.362, 1.153, 10.519], [0.406, 6.659, 2.155], [2.896, 6.29, 4.234], [9.062, 7.126, 8.413], [1.458, 5.52, 7.04], [6.685, 2.892, 2.153]], "O": [[2.171, 4.634, 5.142], [10.607, 6.72, 6.919], [6.129, 9.706, 3.413], [8.541, 5.986, 5.632], [0.259, 9.192, 5.744], [2.765, 2.173, 6.522], [2.638, 4.18, 0.014], [2.393, 10.128, 7.041], [2.744, 6.926, 6.149], [4.598, 3.618, 1.775], [5.922, 7.435, 5.9], [10.272, 5.794, 3.829], [4.612, 7.843, 8.986], [10.196, 0.083, 9.637], [3.195, 1.456, 1.098], [6.819, 4.728, 1.348], [0.319, 10.762, 1.371], [2.038, 5.4, 2.451], [0.232, 3.213, 3.574], [8.685, 5.257, 8.814], [8.052, 1.449, 8.353], [5.701, 2.296, 4.028], [9.27, 9.822, 7.244], [9.868, 5.516, 1.104], [0.085, 0.985, 6.692], [3.995, 8.144, 4.216], [7.552, 3.943, 3.973], [1.121, 7.785, 0.632], [0.114, 3.804, 6.249], [6.693, 2.367, 10.613], [0.936, 4.352, 8.612], [8.625, 8.746, 4.711], [4.112, 0.042, 5.066], [8.556, 2.091, 1.738], [3.307, 4.55, 7.383], [6.824, 10.467, 9.754], [7.456, 0.138, 5.705], [2.933, 2.408, 3.769], [0.745, 0.594, 4.2], [2.312, 6.663, 8.713], [5.811, 1.015, 1.856], [9.606, 7.998, 2.024], [7.376, 8.247, 8.202], [4.913, 4.289, 9.341], [10.673, 8.33, 8.968], [3.91, 6.843, 0.776], [6.732, 8.309, 1.194], [5.444, 10.023, 7.204], [9.411, 2.81, 10.028], [1.834, 9.849, 9.767], [9.189, 10.687, 3.306], [8.308, 3.386, 6.62], [5.578, 2.061, 6.775], [8.59, 10.212, 0.848], [1.267, 2.04, 9.317], [3.196, 10.094, 2.674], [3.835, 1.48, 8.983], [8.728, 7.69, 10.376], [6.457, 6.339, 10.369], [9.217, 1.935, 4.69], [7.334, 6.868, 3.098], [4.69, 5.384, 4.167], [5.951, 4.799, 6.532], [1.214, 7.637, 3.817], [0.776, 2.518, 1.214], [4.506, 9.455, 0.082]], "Y": [[0.093, 4.137, 10.6], [4.539, 6.398, 7.45], [5.067, 0.801, 10.642], [4.66, 8.534, 2.085], [7.013, 3.749, 8.485], [2.16, 9.551, 4.675], [10.094, 2.576, 7.954], [4.265, 3.585, 5.521]], "Zr": [[6.684, 5.893, 4.79], [4.225, 0.914, 3.088], [7.444, 10.389, 7.768], [2.51, 3.439, 1.984], [2.9, 3.37, 8.95], [5.544, 9.262, 5.248], [10.053, 7.415, 5.079], [1.56, 0.79, 0.038], [8.023, 9.199, 2.657], [1.217, 2.353, 5.197], [2.806, 7.972, 10.063], [9.466, 4.171, 4.812], [10.248, 9.131, 0.112], [4.929, 5.115, 0.35], [0.499, 9.994, 7.918], [7.949, 6.429, 1.126], [7.174, 2.164, 5.467], [6.258, 8.398, 9.993]]}}, "run_times": ["melt and quench on the learned potential PET-MAD-S 1.6 (with VASP's single points, to correct its pressure), 6 runs (96 to 101 atoms): 5,126 to 9,340 s each on 4 vCPUs (AMD EPYC, Intel Xeon).", "r²SCAN+rVV10 relaxation in VASP, 6 runs (96 to 101 atoms): 280 to 590 s each on 16 vCPUs (AMD EPYC, Intel Xeon).", "r²SCAN response to a field in VASP, 4 runs (96 to 101 atoms): 1,079 to 2,159 s each on 16 vCPUs (AMD EPYC, Intel Xeon).", "r²SCAN+rVV10 force constants in VASP, 4 runs (96 to 101 atoms): 342 to 514 s each on 16 vCPUs (AMD EPYC, Intel Xeon).", "r²SCAN+rVV10 elastic constants in VASP, 6 runs (96 to 101 atoms): 674 to 1,317 s each on 16 vCPUs (AMD EPYC, Intel Xeon).", "HSE06 levels in VASP, 4 runs (96 to 101 atoms): 209 to 471 s each on 16 vCPUs (AMD EPYC, Intel Xeon).", "r²SCAN optical spectrum in VASP, 4 runs (96 to 101 atoms): 516 to 1,154 s each on 16 vCPUs (AMD EPYC, Intel Xeon)."]}